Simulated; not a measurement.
{"formula": "Ga2O3", "space_group": "Pbcn", "property": "point defect", "of": {"defect": "Er on Ga's site"}, "method": {"name": "r²SCAN supercell at one k-point, searched from several starting structures in PBEsol, corrected for its size, and set against HSE06's band edges, with the 4f electrons of Er held in the core, as many as Er³⁺ has", "program": "VASP 6.6.1, with our DFT code for the band edges and the permittivity, and pydefect 0.10.1 for the correction", "known_error": "This sort of defect wasn't checked systematically, but donors' levels deeper than 0.1 eV were 0.4 eV from measured ones on average, and anion vacancies' 0.6 eV; any level at which the 4f shell of Er gains or loses an electron is missing, and so is any charge that needs one, and localised holes were up to 0.8 eV too deep; formation energies were 0.5 eV off for Schottky and Frenkel pairs, nearly all in halides, and a like calculation of neutral oxygen vacancies was 0.8 eV off."}, "notes": ["Charges from +4 to −2 were calculated, in a supercell of 80 atoms whose images lie 10.0 Å apart. There, at one mean-value k-point, away from Γ, VASP relaxed 21 defect structures with PBEsol, and then, with r²SCAN, the best at each charge that the defect held. A relaxation stops, often at its first step in the second functional, once it is predicted to gain under 4 meV more in the first or 8 meV in the second, and that gain is counted. One that runs out of steps may have up to 50 meV left. The size correction (after Kumagai and Oba) uses a static permittivity of 13.2 to 19.3 by axis.", "The 4f electrons of Er are held in the core, so any band edge, level or trapping that they would bring is left out.", "O₂ is taken as no richer than at 1000 K and 1 bar, and all else is at 0 K.", "An electron that might trap itself beside it wasn't sought. This Er has no valence electron left to give once the defect's charge is 0, so at +2 the further holes are on the host's atoms. Only the nearest neighbours are listed, so longer bonds may be left out. HSE06 often makes so wide a gap too narrow, by a few tenths of an eV or, in the widest, by over 2 eV, so levels may lie further from one edge or both than is given, and one just inside the true gap may be missed. The edges' error also passes into the formation energies of charged states, and of those with a shallow or localised carrier.", "The remaining notes are on the crystal's structure and ground state.", "The gap in r²SCAN is typically 20 to 30% too narrow, by our tests."], "caution": "Some of these results are doubtful; see the notes after them.", "structure": {"cell": {"a": 7.351, "b": 4.996, "c": 5.11}, "sites": [["Ga", "8d", 0.1138, 0.2473, 0.0286], ["O", "4c", 0, 0.9525, 0.25], ["O", "8d", 0.1538, 0.3925, 0.3971]], "relaxed_in": "r²SCAN", "starting_structure": "a calculated one from the Materials Cloud three-dimensional crystals database, as copied in the data set Massive Atomic Diversity"}, "values": {"host_band_gap_eV": 4.3, "stable_charges": [2, 1, 0], "further_charges_may_be_stable": true, "transition_levels": [{"charges": "+2/+1", "above_valence_band_eV": null, "below_conduction_band_eV": null}, {"charges": "+1/0", "above_valence_band_eV": 0.95, "below_conduction_band_eV": 3.35, "kind": "hole localised at the defect"}], "formation_energy_with_fermi_level_at_valence_band_top_eV": {"+2": 0.58, "+1": 0.78, "0": 1.73}, "formation_energy_with_fermi_level_in_mid_gap_eV": 1.73, "growth_for_these_energies": {"favours_the_defect": "most", "chemical_potentials_from_elements_at_0_K_eV": {"Er": -6.18, "Ga": -0.57}, "in_equilibrium_with": ["solid Er₃Ga₅O₁₂ from the Materials Project"]}, "unpaired_electrons_outside_4f_shells": {"+2": 0, "+1": 1, "0": 0}, "capture_of_a_carrier": {"charge_before": 1, "captures": "electron", "zero_phonon_line_eV": 3.35, "relaxation_energy_eV": 1.32, "mean_phonon_energy_meV": 57, "huang_rhys_factor": 23.2, "classical_barrier_to_nonradiative_capture_eV": 0.78, "emission_peak_if_radiative_eV": 2.03, "emission_width_at_300_K_eV": 0.72}}, "ground_state": {"method": "r²SCAN", "program": "our DFT code", "energy_above_hull_meV_per_atom": 77, "magnetic_order": "none"}, "notes_on_the_results": {"notes": ["Aligned by the mean electrostatic potential, HSE06's valence-band top lies 0.80 eV below r²SCAN's, and its conduction-band bottom 0.26 eV above r²SCAN's, whose gap is 3.24 eV with the supercell's settings. Unless it is said below, a deep level stays put while those edges move, so its depth changes by that edge's shift.", "The level (+2/+1) isn't settled, since if the localised hole comes out too deep, it comes out too near the valence band. The crossing (+2/0) doesn't depend on that, and lies 0.58 eV above the valence-band top. At the level (+1/0) the hole is localised on a pair of O that were 2.62 Å apart. Its energy is taken from the orbital that it empties, in the distorted cell with that orbital filled, since r²SCAN would spread it out, and moves with the valence-band top from r²SCAN to HSE06.", "At a charge of 0, it has 6 O at 2.12 to 2.37 Å, where Ga had 6 O at 1.93 to 2.13 Å, and lies 0.3 Å off the site. At a charge of +2, it has 7 O at 2.09 to 2.38 Å, where Ga had 6 O at 1.93 to 2.13 Å, and lies 0.4 Å off the site, and two O have formed a bond of 1.52 Å. At a charge of +1 the defect has the localised hole. It is shared by two O, which close from 2.62 to 2.36 Å and hold 52% and 25% of its orbital.", "At a charge of +1 the defect can capture an electron from the conduction-band bottom, which frees 3.35 eV. The atoms then move, by 2.6 amu^½ Å in mass-weighted distance, and give 1.32 eV to phonons, so the emission peaks at 2.03 eV. Of that relaxation, 0.35 eV is the correction for the cell's size, mostly for the ions' polarisation beyond it. The motion and its forces are only those within the cell. By the forces that set off that motion, the phonons' mean energy is 57 meV, and so the Huang–Rhys factor is 23. That makes the band 0.64 eV wide at half its height in the cold, and 0.72 eV at 300 K. The two states' parabolas cross 0.78 eV up, which is the classical barrier to capture without light. Any error in HSE06's gap passes into these energies. Stiff modes rule the phonons' mean energy, so the Huang–Rhys factor is a lower bound. This isn't the light of a transition within Er's own d or f shells, which wasn't calculated. In our tests in GaN, this method's emission peaks were 0.15 to 0.9 eV too low.", "These further numbers aren't settled. A state at a charge of +3 isn't counted, since this method can't put a further, loosely held hole on the same footing as the trapped first one. If it is counted, then by r²SCAN's own states, at +4, +3, +2, +1 and 0, without the trapped one, (+3/+2) lies 0.56 eV above the valence-band top.", "By this method a hole also traps itself in the perfect crystal, by 0.76 eV, so no more than the rest of its depth binds it to the defect.", "These numbers aren't settled, and are only for information. Counted from the valence-band top, the runs put the level (+2/+1) at 0.20 eV.", "The remaining notes are on the crystal's structure and ground state.", "The crystal lies 77 meV per atom above another structure of this formula, a measured one (COD 2004987) in space group C2/m."]}, "run_times": {"this_property": ["Our DFT code, r²SCAN single point (20 atoms, 75 k-points): 8 s on 4 vCPUs (AMD EPYC).", "Our DFT code, HSE06 single point with band energies (20 atoms, 36 k-points, bands at 4 k-points): 67 s on 16 vCPUs (AMD EPYC).", "Our DFT code, r²SCAN single point with band energies (20 atoms, 96 k-points, bands at 4 k-points): 11 s on 4 vCPUs (AMD EPYC).", "Our DFT code, r²SCAN DFPT Γ-point phonons, permittivity and Born charges with their ground state (20 atoms, 75 k-points, further k-points of its own for the field's response): 37 s on 16 vCPUs (AMD EPYC).", "pydefect, finite-size charge corrections, 29 runs: 2 to 5 s each on 4 vCPUs (AMD EPYC), summing to 71 s.", "Its runs, timed or not, include those on the perfect crystal, and any on an element, but not those behind its hull of competing phases."]}}